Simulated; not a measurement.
{"fragment": "CH3O", "formula": "CH3O", "covered_by": "(Cp)*, 3 in the cell, or 1.8 a nm²", "abbreviations": {"Cp": "cyclopentadienyl, C5H5"}, "face": "Ru(10-15)", "about": "Part of a network of reactions for the thermal atomic layer deposition of Ru on itself. The slab was cut from the crystal at rev-vdW-DF2's lattice (a = 2.711, c = 4.276 Å), and is 7.2 Å thick, with its lowest 50% of atoms held. It has narrow (0001) terraces, between steps of both close-packed sorts. In rev-vdW-DF2's tests of this slab with Cl, CO and an adatom, a finer k-mesh than the energies' moved an energy of adsorption by up to 0.01 eV (0.6%), a wider cell (where the site was the same) by 0.01 eV (0.6%), and more held layers by 0.13 eV (7.0%), where the percentages are of those energies' mean size.", "method": "Plane-wave PAW DFT in our DFT code. rev-vdW-DF2 made the structures and vibrations, from starts that learned potentials proposed, and r²SCAN+rVV10, optB88-vdW and RPBE are single points on those structures. optB88-vdW is close kin to rev-vdW-DF2, so their agreement shows little. RPBE has no dispersion, so it binds large fragments too weakly, to the slab and to each other. A star marks what is adsorbed. Energies are electronic, with no zero-point energy unless they say so. PET-MAD ran with D3 dispersion. The slab is Ru100, with its lowest 50 atoms held, in a cell of 1.69 nm² by 25 Å, with a dipole correction. Its k-mesh is 2×2 shifted for structures and 2×2 shifted for energies, which are extrapolated from a Gaussian smearing of 0.2 eV. Each energy had a search for lower electronic states. rev-vdW-DF2's also tested for a magnet, and the other methods have spin only where it found one. In a bond or a structure the slab's atoms are marked (s) and the layer's (l), and z is from the slab's highest atom under the layer alone. Atoms count as bonded within 1.22 times the sum of their covalent radii plus 0.1 Å, and hollows of different stacking aren't told apart. Wavenumbers are with the slab held still, so by the reduced mass the stretch of a bond to one of its atoms is too low, by up to about half where that atom is much the lighter. The layer is held still too, so the stretch of a heavy atom's bond to one of its light atoms can be several times too low. The layer's copies are spectators, and whatever the equation names is added to them. Every structure has that same count, which stay whole on the slab but are arranged anew, and its energy is taken against the layer alone, as its own search arranged it, which needn't be the lowest way. What is added can squeeze the spectators into the rest of a small cell, which can cost more than on a wide face at this coverage. Only a metal atom that is added, bare or in a complex, may bond to spectators, and not if one of its ligands is their like. Any other bond to one counts as another species, and so as another step. Whether such a layer would form, or last at a process's temperature, isn't tested here.", "the_layer_alone_in_rev-vdW-DF2": {"copies_by_their_bonds": {"C to 1 Ru (×4); C to 2 Ru": 2, "C to 1 Ru (×5)": 1}}, "known_errors": ["Against 9 binding energies of H, O and small molecules on Ru, Rh and Ir, derived from measurements, the mean absolute error was 0.33 eV (29% of the mean size) in rev-vdW-DF2, 0.49 (43%) in r²SCAN+rVV10, 0.33 (29%) in optB88-vdW and 0.29 (25%) in RPBE. In rev-vdW-DF2, all of them were too strong. RPBE's error is mostly that of NH₃ and two alkanes, which it binds too weakly or not at all. In rev-vdW-DF2, 7 differences between them of over 0.2 eV (0.61 on average) were 25% off, and 100% had the right sign. So rev-vdW-DF2 missed our pass mark (0.2 eV and 25%, with differences under 50% off and 85% right in sign). Trends between faces are barely tested. No measured case had a halogen, a precursor or a large ligand, or was on Mo or a compound.", "That check is of clean faces. Among spectators only two values were checked, water's binding among O on Ru and CO's barrier to burning among O on Rh (with 0.44 of a layer, against the measured 0.5), and the mean absolute error was 0.18 eV (20% of the mean size) in rev-vdW-DF2, 0.33 (37%) in r²SCAN+rVV10, 0.18 (21%) in optB88-vdW and 0.27 (30%) in RPBE. These are too few for a pass.", "A lower arrangement may exist. A fragment that is no step's reactant has seldom had such a start.", "Of 161 random states and tops on covered faces, a search twice as long from another seed found one lower by over 0.1 eV for 29 (18%), by 1.12 eV at most, and only a higher one for 25. It found one for 1 of the 2 that had none.", "In 14 random cases with no spin in the narrower cells, VASP's r²SCAN+rVV10 gave the saddles' heights over their two ends within 0.008 eV of this program's on average (1.0% of their mean size), and 0.04 eV at worst."], "search": "The learned potential PET-MAD relaxed 66 starts, and then 32 changes to the lowest. Some were set aside, as it bonded to a spectator (2 starts); it broke up (1 start). Another learned potential relaxed the lowest again. DFT relaxed 4 of the proposed structures.", "reaction": "CH4(g) + H2O(g) → CH3O* + 1.5 H2(g)", "its_energy_eV": {"covered": {"rev-vdW-DF2": 0.08, "r²SCAN+rVV10": 0.07, "optB88-vdW": -0.02, "RPBE": 0.81, "range": "0.83 eV, 339% of their mean size (0.10 eV without RPBE)", "signs": "too near zero to tell"}, "clean": {"rev-vdW-DF2": -0.03, "r²SCAN+rVV10": -0.05, "optB88-vdW": -0.11, "RPBE": 0.65}}, "rise_from_the_clean_face_eV": {"rev-vdW-DF2": 0.11, "r²SCAN+rVV10": 0.11, "optB88-vdW": 0.1, "RPBE": 0.15, "range": "0.05 eV, 43% of their mean size (0.01 eV without RPBE)", "signs": "agree"}, "in_rev-vdW-DF2": {"bonded": "O to 2 Ru", "bonded_on_the_clean_face": "O to 2 Ru", "bonds_to_the_slab_Å": {"O5–Ru(s)": [2.08, 2.08]}, "own_bonds_Å": {"C1–H2": 1.1, "C1–H3": 1.1, "C1–H4": 1.1, "C1–O5": 1.43}, "bader_charge_e": -0.51, "bader_charges_e": {"C1": 0.48, "H2": 0.01, "H3": 0.01, "H4": 0.02, "O5": -1.02}, "work_function_eV": {"the_layer_alone": 3.99, "with_it": 3.85}, "wavenumbers_cm-1": "67 114 125 189 324 344 981 1117 1126 1402 1425 1428 2896 2965 2980", "to_the_nearest_spectators_Å": ["O5–H(l) 2.50", "H3–H(l) 2.70", "H2–H(l) 2.78"], "structure_Å": "C1 0.00 0.00 2.75; H2 0.97 0.47 2.53; H3 0.16 -0.91 3.35; H4 -0.62 0.71 3.33; O5 -0.69 -0.36 1.55; Ru(s) -1.15 0.99 0.04; Ru(s) 0.16 -1.49 0.03; H(l) -2.92 -1.49 1.53; H(l) 1.84 -2.82 2.45; H(l) 2.94 2.27 1.76"}, "notes": ["Some of the clean face's values are from a cell of another width."], "run_times": ["a search for a fragment's layers with the learned potential PET-MAD (200 atoms): 5,025 s on 16 vCPUs (AMD EPYC).", "anneals by molecular dynamics, and relaxations with a learned potential, and not DFT (130 atoms): 131 s on one shared H100.", "relaxations with a learned potential, and not DFT, 2 runs (130 to 135 atoms): 1 to 3 s each on one shared H100.", "rev-vdW-DF2 relaxation of a slab in our DFT code, 8 runs (130 to 135 atoms): 517 to 1,486 s each on 16 vCPUs (AMD EPYC, Intel Xeon).", "rev-vdW-DF2 single point on a slab in our DFT code, with a search for lower electronic states, 3 runs (130 to 135 atoms): 138 to 840 s each on 16 vCPUs (AMD EPYC, Intel Xeon).", "a search for a fragment's poses with the learned potential PET-MAD (105 atoms): 179 s on 16 vCPUs (AMD EPYC).", "a search for a fragment's poses among spectators with the learned potential PET-MAD (135 atoms): 436 s on 16 vCPUs (AMD EPYC).", "r²SCAN+rVV10 single point on a slab in our DFT code, with a search for lower electronic states, 2 runs (130 to 135 atoms): 312 to 363 s each on 16 vCPUs (AMD EPYC).", "optB88-vdW single point on a slab in our DFT code, with a search for lower electronic states, 2 runs (130 to 135 atoms): 94 to 110 s each on 16 vCPUs (AMD EPYC, Intel Xeon).", "RPBE single point on a slab in our DFT code, with a search for lower electronic states, 2 runs (130 to 135 atoms): 81 to 96 s each on 16 vCPUs (AMD EPYC, Intel Xeon).", "rev-vdW-DF2 force constants of an adsorbate by finite differences in our DFT code (135 atoms): 1,048 s on 16 vCPUs (AMD EPYC)."]}